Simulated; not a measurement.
{"formula": "HgCdSe2", "space_group": "Cm", "property": "relaxed structure and formation energy", "method": {"name": "r²SCAN+rVV10", "program": "dft", "known_error": "On compounds with a large volume per atom in our tests, it missed measured formation enthalpies by 0.06 eV per atom and volumes by 1.7% on average. Its competing phases and elements may have used any of our builds. Put on one zero, their energies agreed within 0.13 meV per atom in nine of ten, but about one magnetic run in fifty ended in another state."}, "notes": ["A learned potential took the relaxation's first steps, and DFT finished it. No distortion of lower symmetry was looked for, except any that an order of spins or orbitals brings, so the crystal may be unstable against one.", "The hull is built from a list of measured and predicted phases of these elements, in the same method. Most of those were relaxed by a learned potential and then loosely by DFT, which in a few left the potential's cell as it was.", "A label such as Hg1 counts that element's sites, in the structure's order.", "The formation energy is relative to solid Hg, hcp Cd and trigonal Se.", "With spin–orbit coupling a gap in r²SCAN+rVV10 is usually too narrow, so it needn't be nearer the real one than the gap without."], "caution": "Some of these results are doubtful; see the notes after them.", "values": {"formation_energy_eV_per_atom": -0.473, "energy_above_hull_meV_per_atom": 17, "cohesive_energy_eV_per_atom": 2.34, "band_gap_eV": 0.14, "gap_is_direct": true, "least_direct_gap_eV": 0.14, "density_g_per_cm3": 6.81, "volume_Å3_per_atom": 28.69, "magnetic_order": "none", "formation_energy_with_spin_orbit_eV_per_atom": -0.479, "band_gap_with_spin_orbit_eV": 0.0, "states_at_fermi_level_with_spin_orbit_per_eV_per_atom": 0.008, "dimensions_of_bonding": 3, "is_polar": true, "nearest_neighbours_Å": {"Cd–Se": 2.64, "Hg–Se": 2.66}, "neighbours": {"Hg1 and Hg2": "4 Se at 2.66 to 2.67 Å [HgSe₄ tetrahedron]", "Cd1 and Cd2": "4 Se at 2.64 Å [CdSe₄ tetrahedron]", "Se1 and Se3": "2 Cd at 2.64 Å and 2 Hg at 2.66 to 2.67 Å", "Se2": "1 Cd at 2.64 Å and 3 Hg at 2.66 Å", "Se4": "3 Cd at 2.64 Å and 1 Hg at 2.66 Å"}, "lowest_mixture_of_other_formulas": [{"formula": "CdSe", "space_group": "P6_3mc", "share_of_atoms": 0.5, "formation_energy_eV_per_atom": -0.726, "structure_is_from": "the Materials Project"}, {"formula": "HgSe", "space_group": "P3_221", "share_of_atoms": 0.5, "formation_energy_eV_per_atom": -0.254, "structure_is_from": "the Materials Project"}], "energy_above_that_mixture_meV_per_atom": 17}, "structure": {"cell": {"a": 14.368, "b": 4.334, "c": 7.486, "beta": 100.07}, "sites": [["Hg", "2a", 0, 0, 0], ["Hg", "2a", 0.2498, 0, 0.747], ["Cd", "2a", 0.5001, 0, 0.4979], ["Cd", "2a", 0.7504, 0, 0.2469], ["Se", "2a", 0.1885, 0, 0.0624], ["Se", "2a", 0.4379, 0, 0.8098], ["Se", "2a", 0.6865, 0, 0.5573], ["Se", "2a", 0.9371, 0, 0.3139]], "relaxed_in": "r²SCAN+rVV10", "before_relaxation": {"source": "a calculated one from the Alexandria database", "space_group": "Cm", "cell": {"a": 14.616, "b": 4.408, "c": 7.622, "beta": 100.04}, "sites": [["Hg", "2a", 0, 0, 0], ["Hg", "2a", 0.2491, 0, 0.7468], ["Cd", "2a", 0.4988, 0, 0.4977], ["Cd", "2a", 0.7497, 0, 0.2479], ["Se", "2a", 0.1883, 0, 0.063], ["Se", "2a", 0.4373, 0, 0.8097], ["Se", "2a", 0.6854, 0, 0.5574], ["Se", "2a", 0.9363, 0, 0.3135]]}}, "notes_on_the_results": {"notes": ["The values with spin–orbit coupling rest on a further run, with no atom moved. All the others leave it out. The states at the Fermi level that it has with the coupling are averaged over about 0.1 eV, and the mesh of k-points doesn't resolve so few.", "With a gap as narrow as this crystal's, r²SCAN+rVV10 can put the wrong valley lowest, as it does in Ge.", "Through its 4 Se, each Hg shares corners with 5 Hg (Hg–Se–Hg 109°) and 7 Cd. Through its 4 Se, each Cd shares corners with 7 Hg and 5 Cd (Cd–Se–Cd 110°).", "The HgSe in the mixture lies 24 meV per atom below its usual form, which is in space group F-43m (COD 9000047).", "Another structure of this formula, one from the Materials Project in space group R3m, lies 1 meV per atom below the crystal, which counts as a tie, and has nearly the same volume.", "No moments survive from a start with parallel spins.", "The band gap is direct, at Γ.", "With spin–orbit coupling any gap is at most 0.05 eV.", "In r²SCAN+rVV10, a gap as narrow as this crystal's is often half the real one, or less."]}, "run_times": {"relaxation_and_ground_state": ["The learned potential PET-MAD, first guess at the structure, which DFT may not use (8 atoms): 11 s on 4 vCPUs (AMD EPYC).", "r²SCAN+rVV10 single point, 6 runs (8 atoms): from 9 s (60 k-points, light settings) to 33 s (192 k-points) on 4 vCPUs (AMD EPYC), summing to 1.9 min.", "r²SCAN+rVV10 relaxation (8 atoms, 80 k-points, 5 steps): 13 s on 16 vCPUs (AMD EPYC).", "r²SCAN+rVV10 single point with band energies (8 atoms, 120 k-points, bands at 174 k-points): 18 s on 16 vCPUs (AMD EPYC).", "r²SCAN+rVV10 single point with band energies, 2 runs (8 atoms, 120 k-points, bands at 5 k-points): 17 to 19 s each on 4 vCPUs (AMD EPYC).", "r²SCAN+rVV10+SOC single point with band energies (8 atoms, 60 k-points, bands at 9 k-points): 14 s on 16 vCPUs (AMD EPYC).", "r²SCAN+rVV10+SOC single point with density of states (8 atoms, 80 k-points, 640-point k-mesh for the density of states): 3.5 min on 16 vCPUs (AMD EPYC).", "Together these used 79 vCPU-minutes."]}}